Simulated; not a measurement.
{"formula": "GaAlP2", "space_group": "P-4m2", "property": "effective masses", "method": {"name": "r²SCAN without spin–orbit coupling or phonons, as the bare bands' conductivity masses, averaged over each edge's carriers at 300 K", "program": "The DFT code and BoltzTraP2 26.3.1", "known_error": "In our tests against HSE06 with spin–orbit coupling, r²SCAN's mean masses were 8% off for the electrons of 12 semiconductors and 13% off for the holes of nine, which were mostly too light."}, "notes": ["A carrier's mass is the harmonic mean over directions.", "The distance to the next band is the least at one k-point, among the states within 0.1 eV of the edge.", "Spin–orbit coupling splits a degenerate valence top, and can make the holes' density-of-states mass lighter.", "Coordinates of k are in the reciprocal axes of the conventional cell.", "The remaining notes are on the crystal's structure and ground state.", "The gap in r²SCAN is typically 20 to 30% too narrow, by our tests."], "structure": {"cell": {"a": 3.867, "c": 5.464}, "sites": [["Ga", "1a", 0, 0, 0], ["Al", "1c", 0.5, 0.5, 0.5], ["P", "2g", 0, 0.5, 0.2501]], "relaxed_in": "r²SCAN", "starting_structure": "a calculated one from the Materials Project"}, "values": {"electron_mass_mₑ": 0.52, "electron_masses_by_direction_mₑ": {"in the ab plane": 0.61, "along c": 0.4}, "electron_density_of_states_mass_mₑ": 1.1, "effective_density_of_conduction_states_at_300_K_per_cm3": 3e+19, "conduction_bottom_at": "near k = (0.47, 0.46, 0)", "distance_to_the_next_conduction_band_eV": 0.0, "hole_mass_mₑ": 0.51, "hole_masses_by_direction_mₑ": {"in the ab plane": 0.5, "along c": 0.53}, "hole_density_of_states_mass_mₑ": 1.4, "effective_density_of_valence_states_at_300_K_per_cm3": 4.3e+19, "valence_top_at": "Γ", "distance_to_the_next_valence_band_eV": 0.0}, "ground_state": {"method": "r²SCAN", "program": "dft", "energy_above_hull_meV_per_atom": 4, "magnetic_order": "none"}, "notes_on_the_results": {"notes": ["Two bands meet at the valence top."]}, "run_times": {"this_property": ["r²SCAN single point with band energies, 7 runs (4 atoms, 108 k-points): from 3 s (bands at 1 k-point) to 7 s (bands at 320 k-points) on 4 vCPUs (AMD EPYC), summing to 43 s.", "BoltzTraP2, band interpolation and Boltzmann transport (4 atoms, 6 bands, 791 irreducible k-points): 42 s on 4 vCPUs (Intel Xeon).", "Together these used 5.7 vCPU-minutes."]}}